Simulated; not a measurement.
{"formula": "MnIn(BF4)2", "space_group": "P-3m1", "property": "band gap", "method": {"name": "HSE06, without phonons or spin–orbit coupling", "program": "dft", "known_error": "We have no test on such magnets, and in our tests on 44 magnetic insulators of 3d metals HSE06 missed the measured gap by 0.7 eV on average."}, "notes": ["Those differ slightly, which adds to the error of any difference between the runs, and can by itself fail a check.", "Whether the gap is direct is judged in the zone of the magnetic cell, which is twice as large as the crystal's primitive cell and folds its bands.", "HSE06 can hold up moments and open a false gap in a compound that is really a metal, as many with one d electron or a mixed valence are.", "HSE06 with spin–orbit coupling isn't set up here for magnets.", "Spin–orbit coupling, which is left out, may change this gap.", "The remaining notes are on the crystal's structure and ground state.", "r²SCAN+U can choose the wrong magnetic order, or give one to a crystal that really has none."], "values": {"band_gap_eV": 0.69, "gap_type": "indirect", "least_direct_gap_eV": 1.34, "band_gap_with_spin_orbit_eV": null, "sizes_of_the_largest_moments_within_atomic_spheres_μB": {"Mn": 4.24, "In": 0.22}}, "structure": {"cell": {"a": 5.949, "c": 6.267}, "sites": [["Mn", "1a", 0, 0, 0], ["In", "1b", 0, 0, 0.5], ["B", "2d", "1/3", "2/3", 0.206], ["F", "2d", "1/3", "2/3", 0.426], ["F", "6i", 0.2053, 0.7947, 0.1276]], "relaxed_in": "r²SCAN+U (U = 1.7 eV on Mn)", "starting_structure": "a calculated one from the Alexandria database"}, "ground_state": {"method": "r²SCAN+U", "program": "dft", "energy_above_hull_meV_per_atom": 179, "band_gap_eV": 0.25, "magnetic_order": "antiferromagnetic"}, "run_times": {"this_property": ["HSE06 single point with band energies, 2 runs (24 atoms, 18 k-points, spin-polarised): 51 s (bands at 6 k-points) and 67 s (bands at 5 k-points) on 16 vCPUs (AMD EPYC).", "PBEsol+U single point, 2 runs (24 atoms, 8 k-points, spin-polarised): 9 s each on 4 vCPUs (AMD EPYC).", "PBEsol+U search for the lowest filling of the orbitals (24 atoms, 8 k-points, spin-polarised, light settings): 8 s on 4 vCPUs (AMD EPYC).", "HSE06 single point with band energies (24 atoms, 18 k-points, bands at 6 k-points, spin-polarised): 5.2 min on 16 vCPUs (AMD EPYC).", "Together these used 1.9 vCPU-hours."]}}